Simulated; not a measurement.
{"series": "Responses to fields and strains: HfO2 with 4 Ce on cation sites, in a cell of 32 formula units, as a (001) film", "what_changes": "the strain", "about": "These values are gathered from the members' own records, and the series may have further members that aren't given here. A pair of members is compared in the methods that have both. The methods disagree on it if two put it in opposite orders, each by more than any stated margin, and it's otherwise too close to tell if one is within that margin. Signs are counted likewise. A percentage is null where the mean size is within the margin. Agreement between methods doesn't show that they're right.", "quantities": [{"quantity": "the polar phase's static permittivity normal to the film", "methods_and_checks": ["DFT, for one domain at 0 K, from structures that the learned potential PET-MAD proposed. Each functional has its own relaxations. Against measurements, the static permittivity of stress-free cells in r²SCAN+rVV10 had errors of −31 to +145% (8 values) in HfO2 and its alloys and −11 to +27% (6 values) in ZrO2 and its alloys."], "members": [{"member": "-2%", "r²SCAN+rVV10": 24.0, "r²SCAN": 24.5, "PBEsol": 25.2, "LDA": 24.1}, {"member": "0%", "r²SCAN+rVV10": 24.9, "r²SCAN": 25.6, "PBEsol": 26.1, "LDA": 24.7}, {"member": "2%", "r²SCAN+rVV10": 27.0, "r²SCAN": 28.8, "PBEsol": 28.3, "LDA": 26.2}], "agreement": {"margin": 0.3, "all methods": {"on_each_member's_sign": {"agree": 3, "disagree": 0}, "on_each_pair's_order": {"agree": 3, "disagree": 0}}, "r²SCAN against r²SCAN+rVV10": {"on_each_member's_sign": {"agree": 3, "disagree": 0}, "on_each_pair's_order": {"agree": 3, "disagree": 0}, "mean_difference": 1.0, "mean_absolute_difference_as_percent_of_the_mean_size": 4.0, "mean_absolute_difference_in_changes_between_members_as_percent_of_their_mean_size": 43.3}, "PBEsol against r²SCAN+rVV10": {"on_each_member's_sign": {"agree": 3, "disagree": 0}, "on_each_pair's_order": {"agree": 3, "disagree": 0}, "mean_difference": 1.23, "mean_absolute_difference_as_percent_of_the_mean_size": 4.9, "mean_absolute_difference_in_changes_between_members_as_percent_of_their_mean_size": 3.3}, "LDA against r²SCAN+rVV10": {"on_each_member's_sign": {"agree": 3, "disagree": 0}, "on_each_pair's_order": {"agree": 3, "disagree": 0}, "mean_difference": -0.3, "mean_absolute_difference_as_percent_of_the_mean_size": 1.4, "mean_absolute_difference_in_changes_between_members_as_percent_of_their_mean_size": 30.0}}}, {"quantity": "the polar phase's e33, in C/m²", "methods_and_checks": ["DFT, for one domain at 0 K, from structures that the learned potential PET-MAD proposed. Each functional has its own relaxations. Signs are for an axis along the polarisation, as counted from the fluorite structure. This quantity wasn't checked against measurements in HfO2 or ZrO2."], "members": [{"member": "-2%", "r²SCAN+rVV10": -0.93, "r²SCAN": -0.74, "PBEsol": -0.82, "LDA": -0.98}, {"member": "0%", "r²SCAN+rVV10": -1.56, "r²SCAN": -1.41, "PBEsol": -1.45, "LDA": -1.58}, {"member": "2%", "r²SCAN+rVV10": -2.29, "r²SCAN": -2.38, "PBEsol": -2.19, "LDA": -2.22}], "agreement": {"margin": 0.015, "all methods": {"on_each_member's_sign": {"agree": 3, "disagree": 0}, "on_each_pair's_order": {"agree": 3, "disagree": 0}}, "r²SCAN against r²SCAN+rVV10": {"on_each_member's_sign": {"agree": 3, "disagree": 0}, "on_each_pair's_order": {"agree": 3, "disagree": 0}, "mean_difference": 0.0833, "mean_absolute_difference_as_percent_of_the_mean_size": 9.0, "mean_absolute_difference_in_changes_between_members_as_percent_of_their_mean_size": 20.6}, "PBEsol against r²SCAN+rVV10": {"on_each_member's_sign": {"agree": 3, "disagree": 0}, "on_each_pair's_order": {"agree": 3, "disagree": 0}, "mean_difference": 0.107, "mean_absolute_difference_as_percent_of_the_mean_size": 6.7, "mean_absolute_difference_in_changes_between_members_as_percent_of_their_mean_size": 0.7}, "LDA against r²SCAN+rVV10": {"on_each_member's_sign": {"agree": 3, "disagree": 0}, "on_each_pair's_order": {"agree": 3, "disagree": 0}, "mean_difference": 0.0, "mean_absolute_difference_as_percent_of_the_mean_size": 2.9, "mean_absolute_difference_in_changes_between_members_as_percent_of_their_mean_size": 8.8}}}, {"quantity": "the polar phase's d33 with its plane clamped, in pm/V", "methods_and_checks": ["DFT, for one domain at 0 K, from structures that the learned potential PET-MAD proposed. Each functional has its own relaxations. Signs are for an axis along the polarisation, as counted from the fluorite structure. This quantity wasn't checked against measurements in HfO2 or ZrO2."], "members": [{"member": "-2%", "r²SCAN+rVV10": -2.19, "r²SCAN": -1.75, "PBEsol": -2.01, "LDA": -2.26}, {"member": "0%", "r²SCAN+rVV10": -4.04, "r²SCAN": -3.64, "PBEsol": -3.9, "LDA": -4.07}, {"member": "2%", "r²SCAN+rVV10": -6.66, "r²SCAN": -7.01, "PBEsol": -6.59, "LDA": -6.44}], "agreement": {"margin": 0.05, "all methods": {"on_each_member's_sign": {"agree": 3, "disagree": 0}, "on_each_pair's_order": {"agree": 3, "disagree": 0}}, "r²SCAN against r²SCAN+rVV10": {"on_each_member's_sign": {"agree": 3, "disagree": 0}, "on_each_pair's_order": {"agree": 3, "disagree": 0}, "mean_difference": 0.163, "mean_absolute_difference_as_percent_of_the_mean_size": 9.2, "mean_absolute_difference_in_changes_between_members_as_percent_of_their_mean_size": 17.7}, "PBEsol against r²SCAN+rVV10": {"on_each_member's_sign": {"agree": 3, "disagree": 0}, "on_each_pair's_order": {"agree": 3, "disagree": 0}, "mean_difference": 0.13, "mean_absolute_difference_as_percent_of_the_mean_size": 3.0, "mean_absolute_difference_in_changes_between_members_as_percent_of_their_mean_size": 2.5}, "LDA against r²SCAN+rVV10": {"on_each_member's_sign": {"agree": 3, "disagree": 0}, "on_each_pair's_order": {"agree": 3, "disagree": 0}, "mean_difference": 0.04, "mean_absolute_difference_as_percent_of_the_mean_size": 2.5, "mean_absolute_difference_in_changes_between_members_as_percent_of_their_mean_size": 6.5}}}, {"quantity": "the monoclinic phase's static permittivity normal to the film, with its long axis (when stress-free) along the film's normal and its twofold axis in the film's plane", "methods_and_checks": ["DFT, for one domain at 0 K, from structures that the learned potential PET-MAD proposed. Each functional has its own relaxations. Against measurements, the static permittivity of stress-free cells in r²SCAN+rVV10 had errors of −31 to +145% (8 values) in HfO2 and its alloys and −11 to +27% (6 values) in ZrO2 and its alloys."], "members": [{"member": "-2%", "note": "In every method the monoclinic cell lies 35 to 38% of the way from the pure phase to the tetragonal phase, so its permittivity can be far from an undistorted one's.", "r²SCAN+rVV10": 17.7, "r²SCAN": 18.1, "PBEsol": 18.6, "LDA": 18.0}, {"member": "0%", "r²SCAN+rVV10": 16.6, "r²SCAN": 16.9, "PBEsol": 17.3, "LDA": 16.4}], "agreement": {"margin": 0.2, "all methods": {"on_each_member's_sign": {"agree": 2, "disagree": 0}, "on_each_pair's_order": {"agree": 1, "disagree": 0}}, "r²SCAN against r²SCAN+rVV10": {"on_each_member's_sign": {"agree": 2, "disagree": 0}, "on_each_pair's_order": {"agree": 1, "disagree": 0}, "mean_difference": 0.35, "mean_absolute_difference_as_percent_of_the_mean_size": 2.0, "mean_absolute_difference_in_changes_between_members_as_percent_of_their_mean_size": 9.1}, "PBEsol against r²SCAN+rVV10": {"on_each_member's_sign": {"agree": 2, "disagree": 0}, "on_each_pair's_order": {"agree": 1, "disagree": 0}, "mean_difference": 0.8, "mean_absolute_difference_as_percent_of_the_mean_size": 4.7, "mean_absolute_difference_in_changes_between_members_as_percent_of_their_mean_size": 18.2}, "LDA against r²SCAN+rVV10": {"on_each_member's_sign": {"agree": 2, "disagree": 0}, "on_each_pair's_order": {"agree": 1, "disagree": 0}, "mean_difference": 0.05, "mean_absolute_difference_as_percent_of_the_mean_size": 1.5, "mean_absolute_difference_in_changes_between_members_as_percent_of_their_mean_size": 45.5}}}, {"quantity": "the tetragonal phase's static permittivity normal to the film, with its fourfold axis in the film's plane", "methods_and_checks": ["DFT, for one domain at 0 K, from structures that the learned potential PET-MAD proposed. Each functional has its own relaxations. Against measurements, the static permittivity of stress-free cells in r²SCAN+rVV10 had errors of −31 to +145% (8 values) in HfO2 and its alloys and −11 to +27% (6 values) in ZrO2 and its alloys."], "members": [{"member": "0%", "note": "In every method the tetragonal cell has distorted with the cell's own period, and only 36% of the Hf and Zr that could have eight bonds keep them. That can halve its permittivity.", "r²SCAN+rVV10": 39.0, "r²SCAN": 42.0, "PBEsol": 41.9, "LDA": 41.3}, {"member": "2%", "note": "In every method the tetragonal cell has distorted with the cell's own period, and only 0% of the Hf and Zr that could have eight bonds keep them. That can halve its permittivity.", "r²SCAN+rVV10": 20.6, "r²SCAN": 21.0, "PBEsol": 21.0, "LDA": 20.2}], "agreement": {"margin": 0.4, "all methods": {"on_each_member's_sign": {"agree": 2, "disagree": 0}, "on_each_pair's_order": {"agree": 1, "disagree": 0}}, "r²SCAN against r²SCAN+rVV10": {"on_each_member's_sign": {"agree": 2, "disagree": 0}, "on_each_pair's_order": {"agree": 1, "disagree": 0}, "mean_difference": 1.7, "mean_absolute_difference_as_percent_of_the_mean_size": 5.7, "mean_absolute_difference_in_changes_between_members_as_percent_of_their_mean_size": 14.1}, "PBEsol against r²SCAN+rVV10": {"on_each_member's_sign": {"agree": 2, "disagree": 0}, "on_each_pair's_order": {"agree": 1, "disagree": 0}, "mean_difference": 1.65, "mean_absolute_difference_as_percent_of_the_mean_size": 5.5, "mean_absolute_difference_in_changes_between_members_as_percent_of_their_mean_size": 13.6}, "LDA against r²SCAN+rVV10": {"on_each_member's_sign": {"agree": 2, "disagree": 0}, "on_each_pair's_order": {"agree": 1, "disagree": 0}, "mean_difference": 0.95, "mean_absolute_difference_as_percent_of_the_mean_size": 4.5, "mean_absolute_difference_in_changes_between_members_as_percent_of_their_mean_size": 14.7}}}]}